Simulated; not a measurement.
{"formula": "NaRhZrO4", "space_group": "Imma", "property": "point defect", "of": {"defect": "O vacancy", "site": ["O", "8h", 0, 0.0485, 0.2469]}, "method": {"name": "r²SCAN supercell at one k-point, searched from several starting structures in PBEsol, corrected for its size, and set against HSE06's band edges", "program": "VASP 6.6.1, with our DFT code for the band edges and the permittivity, and pydefect 0.10.1 for the correction", "known_error": "Seven anion vacancies' levels were 0.6 eV from measured ones on average; formation energies were 0.5 eV off for Schottky and Frenkel pairs, nearly all in halides, and a like calculation of neutral oxygen vacancies was 0.8 eV off."}, "notes": ["Charges from +2 to −2 were calculated, in a supercell of 84 atoms whose images lie 10.7 Å apart. There, at one mean-value k-point, away from Γ, VASP relaxed eleven defect structures with PBEsol, and then, with r²SCAN, the best at each charge that the defect held. A relaxation stops, often at its first step in the second functional, once it is predicted to gain under 4 meV more in the first or 8 meV in the second, and that gain is counted. One that runs out of steps may have up to 50 meV left. The size correction (after Kumagai and Oba) uses a static permittivity of 17 to 20 by axis. Of two sites it is on the one that is lowest at a charge of +2, by 0.37 eV in PBEsol. Its other charges were started only there, and on another site its levels may differ.", "The remaining notes are on the crystal's structure and ground state.", "In our tests on compounds of Rh, Ir, Pd, Pt or Au with oxygen or a halogen, the gap in r²SCAN was typically 30 to 50% narrower than HSE06's, which may itself be too wide."], "caution": "Some of these results are doubtful; see the notes after them.", "values": {"host_band_gap_eV": 3.08, "stable_charges": [0, -1, -2], "further_charges_may_be_stable": true, "transition_levels": [{"charges": "0/-1", "above_valence_band_eV": 1.82, "below_conduction_band_eV": 1.26}, {"charges": "-1/-2", "above_valence_band_eV": 2.43, "below_conduction_band_eV": 0.65}], "formation_energy_with_fermi_level_at_valence_band_top_eV": {"+1": 2.15, "0": 2.02, "-1": 3.84, "-2": 6.27}, "formation_energy_with_fermi_level_in_mid_gap_eV": 2.02, "growth_for_these_energies": {"favours_the_defect": "most", "chemical_potentials_from_elements_at_0_K_eV": {"O": -1.73}, "in_equilibrium_with": ["the phases into which the crystal would decompose, in its place", "elemental Rh", "solid ZrO₂ from the Materials Project", "solid NaRhO₂ from the Materials Project", "solid Na₂ZrO₃ from the Materials Project"]}, "opposite_growth": {"chemical_potentials_from_elements_at_0_K_eV": {"O": -1.1}, "in_equilibrium_with": ["the phases into which the crystal would decompose, in its place", "O₂ gas at 1000 K and 1 bar"], "adds_to_formation_energy_eV": 0.63}, "unpaired_electrons": {"0": 0, "-1": 1, "-2": 0}, "capture_of_a_carrier": {"charge_before": -1, "captures": "hole", "zero_phonon_line_eV": 1.82, "relaxation_energy_eV": 0.89, "mean_phonon_energy_meV": 38, "huang_rhys_factor": 23.8, "classical_barrier_to_nonradiative_capture_eV": 0.24, "emission_peak_if_radiative_eV": 0.92, "emission_width_at_300_K_eV": 0.55}}, "structure": {"cell": {"a": 6.469, "b": 6.528, "c": 8.451}, "sites": [["Na", "4e", 0, 0.25, 0.6178], ["Rh", "4c", 0.25, 0.25, 0.25], ["Zr", "4a", 0, 0, 0], ["O", "8h", 0, 0.0485, 0.2469], ["O", "8i", 0.2067, 0.25, 0.0043]], "relaxed_in": "r²SCAN", "starting_structure": "a calculated one from the Alexandria database"}, "ground_state": {"method": "r²SCAN", "program": "our DFT code", "energy_above_hull_meV_per_atom": 107, "magnetic_order": "none"}, "notes_on_the_results": {"notes": ["Aligned by the mean electrostatic potential, HSE06's valence-band top lies 1.02 eV below r²SCAN's, and its conduction-band bottom 0.56 eV above r²SCAN's, whose gap is 1.50 eV with the supercell's settings. Unless it is said below, a deep level stays put while those edges move, so its depth changes by that edge's shift.", "No positive state was found to be stable in the gap (though the crossing (+1/0) lies only 0.13 eV inside the valence band).", "At a charge of 0, its 2 nearest Rh (at first 2.08 Å away) move about 0.1 Å inwards, its nearest Zr (at first 2.11 Å away) moves about 0.2 Å outwards, and its nearest Na (at first 2.26 Å away) moves about 0.1 Å inwards. At a charge of −1, with one unpaired electron and 83% of the atoms' spin on two Rh, its 2 nearest Rh (at first 2.08 Å away) move about 0.15 Å inwards, its nearest Zr (at first 2.11 Å away) moves about 0.1 Å outwards, and its nearest Na (at first 2.26 Å away) moves about 0.15 Å inwards. At a charge of −2, its 2 nearest Rh (at first 2.08 Å away) move about 0.15 Å inwards, its nearest Zr (at first 2.11 Å away) moves about 0.1 Å inwards, and its nearest Na (at first 2.26 Å away) moves about 0.1 Å inwards.", "These energies put the crystal 107 meV per atom above its competing phases of other formulas, so it is taken as level with them, which narrows the chemical potentials' range or fixes them.", "At a charge of −1 the defect can capture a hole from the valence-band top, which frees 1.82 eV. The atoms then move, by 3.1 amu^½ Å in mass-weighted distance, and give 0.89 eV to phonons, so the emission peaks at 0.92 eV. Of that relaxation, 0.28 eV is the correction for the cell's size, mostly for the ions' polarisation beyond it. The motion and its forces are only those within the cell. By the forces that set off that motion, the phonons' mean energy is 38 meV, and so the Huang–Rhys factor is 24. That makes the band 0.43 eV wide at half its height in the cold, and 0.55 eV at 300 K. The two states' parabolas cross 0.24 eV up, which is the classical barrier to capture without light. Any error in HSE06's gap passes into these energies. Stiff modes rule the phonons' mean energy, so the Huang–Rhys factor is a lower bound. The hole is taken from its band's edge, though by this method it first traps itself in this crystal, by 0.28 eV, which would lower the zero-phonon line by as much. In our tests in GaN, this method's emission peaks were 0.15 to 0.9 eV too low.", "The charge +1 would be stable if its energy weren't taken to move with the valence-band top from r²SCAN to HSE06. In our runs HSE06 gave about two thirds of such defects a positive charge, so any level near that band may be wrong, and +1 may be stable.", "O₂ is taken as no richer than at 1000 K and 1 bar, and all else is at 0 K. No growth is in equilibrium with so unstable a crystal. Its own atoms' chemical potentials are on average 0.11 eV higher than those that are used, and one element's may be many times that, which would shift the formation energies, but not the levels.", "At a charge of +1, where it isn't stable, the last carriers may be the band's own, which only so small a cell holds near the defect. By this method, the last electron at a charge of −2 is bound hardly more deeply, if at all, than one that traps itself in the perfect crystal, which gains at least 0.78 eV with its self-interaction avoided. So it may belong or pass to the host, and that charge may not be stable. In such a compound of Rh, HSE06's gap may be too wide as well as too narrow, and the levels' depths err with it. The edges' error also passes into the formation energies of charged states, and of those with a shallow or localised carrier."]}, "run_times": {"this_property": ["Our DFT code, r²SCAN single point (14 atoms, 4×4×4 k-mesh): 6 s on 4 vCPUs (Intel Xeon).", "Our DFT code, HSE06 single point with band energies (14 atoms, 4×4×4 k-mesh, bands at 4 k-points): 80 s on 16 vCPUs (Intel Xeon).", "Our DFT code, r²SCAN single point with band energies (14 atoms, 5×5×5 k-mesh, bands at 4 k-points): 10 s on 4 vCPUs (Intel Xeon).", "Our DFT code, r²SCAN DFPT Γ-point phonons, permittivity and Born charges with their ground state (14 atoms, 96 k-points, further k-points of its own for the field's response): 65 s on 16 vCPUs (Intel Xeon).", "pydefect, finite-size charge corrections, 13 runs: 2 to 3 s each on 4 vCPUs, summing to 32 s.", "Its runs, timed or not, include those on the perfect crystal, and any on an element, but not those behind its hull of competing phases."]}}